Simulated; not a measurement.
{"formula": "Sr2LaSbO6", "space_group": "P2_1/c", "property": "large polarons", "method": {"name": "r²SCAN, by Fröhlich's model and Feynman's solution of it, from the band masses, the Born charges and the vibrations at Γ", "program": "dft", "known_error": "In our tests on six simple semiconductors and halides, the electrons' coupling lay within 20% of the value that follows from measurements in five (listed by Devreese, arXiv:cond-mat/0004497) and was half of it in CuCl (whose measured phonon we took from memory), and holes, edges of d or f bands and compounds of Pb, Bi or Po weren't tested."}, "notes": ["Spin–orbit coupling is left out. Where the edge is made of the p, d or f levels of Sb, it can change a mass severalfold, and the other values change with the mass.", "Masses are in electron masses, at the polar phonons' energy from each band edge, and α is the Fröhlich coupling. The model leaves out short-range forces, which can trap a carrier whatever its α.", "Here k is in the reciprocal vectors of the cell that is given.", "The remaining notes are on the crystal's structure and ground state.", "The gap in r²SCAN is typically 20 to 30% too narrow, by our tests."], "caution": "Some of these results are doubtful; see the notes after them.", "structure": {"cell": {"a": 5.907, "b": 6.055, "c": 10.266, "beta": 124.69}, "sites": [["Sr", "4e", 0.2618, 0.0444, 0.7492], ["La", "2a", 0, 0, 0], ["Sb", "2d", 0.5, 0, 0.5], ["O", "4e", 0.1792, 0.0369, 0.2742], ["O", "4e", 0.2745, 0.6859, 0.0463], ["O", "4e", 0.3758, 0.229, 0.0557]], "relaxed_in": "r²SCAN", "starting_structure": "a calculated one from the Materials Project"}, "values": {"electron_frohlich_coupling": 2.74, "electron_polaron_binding_meV": 165, "electron_polaron_mass_m_e": 1.2, "hole_frohlich_coupling": null, "hole_polaron_binding_meV": null, "hole_polaron_mass_m_e": null, "mean_longitudinal_polar_phonon_meV": 58}, "ground_state": {"method": "r²SCAN", "program": "dft", "energy_above_hull_meV_per_atom": 0, "magnetic_order": "none"}, "notes_on_the_results": {"notes": ["ε∞ is 3.78 and ε₀ is 17.8, and 1/ε∞ − 1/ε₀, as a mean over directions, is 0.208. The longitudinal polar modes that screen most lie between 28 and 84 meV. One mean stands for them only roughly.", "Electrons, at Γ: the conductivity mass is 0.69, and α uses ⟨√m⟩² = 0.70. Summed over the polar modes, α is 2.74, and with a mean phonon of 58 meV the length √(ħ/2mω) is 9.7 Å. The polaron is bound by 165 meV, and its mass is 1.2.", "Holes, at the zone-boundary point k = (0.5, 0, 0): the conductivity mass is 2.5, and α uses ⟨√m⟩² = 3.7. Summed over the polar modes, α is 6.27, and with a mean phonon of 58 meV the length √(ħ/2mω) is 4.2 Å. The polaron is bound by 412 meV, and its mass is 81. With the band's anisotropy, the coupling is taken to add to the polaron's mass as α = 8.02 would in a round band. By direction and band, the masses run from about 1.3 to 12 or more, so one mass stands for them only roughly. The polaron's binding and mass are unsure, since so strongly coupled a carrier may well trap itself and hop, which a large polaron's model doesn't describe. None of these numbers for the holes counts as a value, since in r²SCAN another valley at the zone-boundary point k = (0, 0.5, 0.5), or a flat stretch of the band, lies within 0.05 eV of their edge, and the model leaves that out.", "The remaining notes are on the crystal's structure and ground state.", "Learned potentials relaxed some other structures of this formula and put them higher, and DFT didn't calculate them, so one may still be lower."]}, "run_times": {"this_property": ["r²SCAN DFPT Γ-point phonons, permittivity and Born charges with their ground state (20 atoms, 36 k-points, further k-points of its own for the field's response): 47 s on 16 vCPUs (AMD EPYC).", "r²SCAN single point with band energies, 2 runs (20 atoms, 36 k-points, bands at 105 k-points): 14 s each on 16 vCPUs (AMD EPYC).", "r²SCAN single point with band energies, 5 runs (20 atoms, 36 k-points): from 12 s (bands at 5 k-points) to 18 s (bands at 20 k-points) on 4 vCPUs (AMD EPYC), summing to 79 s.", "Together these used 25 vCPU-minutes."]}}